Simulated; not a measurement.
{"formula": "RbBeF3", "space_group": "P2_12_12_1", "property": "Bader charges", "method": {"name": "r²SCAN, with Bader's analysis of the density", "program": "our DFT code", "known_error": "In our tests on over 100 crystals, our DFT code's and VASP's mean charges of an element differed by 0.01 e in the median, and by about 0.3 e at most, in perchlorates, where our DFT code's match a calculation with all the electrons."}, "notes": ["A Bader charge is not an oxidation state: in a salt it's usually smaller, and in an alloy it also counts how the atoms share the space.", "Our own script averages the atoms' charges, and gives any maximum of the density on a bond between two like atoms of a non-metal or metalloid to those atoms.", "The remaining notes are on the crystal's structure and ground state.", "The gap of a halide in r²SCAN is typically 25 to 35% too narrow, by our tests."], "values": {"mean_charges_e": {"Rb": 0.92, "Be": 1.78, "F": -0.9}, "mean_basin_volumes_Å3": {"Rb": 26.6, "Be": 1.3, "F": 16.7}}, "structure": {"cell": {"a": 4.612, "b": 5.71, "c": 12.288}, "sites": [["Rb", "4a", 0.2285, 0.1934, 0.3577], ["Be", "4a", 0.1679, 0.7869, 0.57], ["F", "4a", 0.1705, 0.2761, 0.9593], ["F", "4a", 0.2312, 0.6016, 0.6546], ["F", "4a", 0.237, 0.0366, 0.6018]], "relaxed_in": "r²SCAN", "starting_structure": "a calculated one from the Materials Cloud three-dimensional crystals database, as copied in the data set Massive Atomic Diversity"}, "ground_state": {"method": "r²SCAN", "program": "our DFT code", "energy_above_hull_meV_per_atom": 0, "magnetic_order": "none"}, "notes_on_the_results": {"notes": ["The basins leave out 3% of the cell, where the density is under 0.001 electrons per bohr³."]}, "run_times": {"this_property": ["Our DFT code, r²SCAN single point with Bader charges (20 atoms, 120 k-points): 32 s on 4 vCPUs (AMD EPYC)."]}}